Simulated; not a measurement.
{"series": "Knocking the modifier's own atom off bare Cu(111), along the normal (18 in the cell, or 27.3 per nm²)", "what_changes": "the modifier, and with it the site", "about": "These values are gathered from the members' own records, and the series may have further members that aren't given here. A pair of members is compared in the methods that have both. The methods disagree on it if two put it in opposite orders, each by more than any stated margin, and it's otherwise too close to tell if one is within that margin. Signs are counted likewise. A percentage is null where the mean size is within the margin. Agreement between methods doesn't show that they're right.", "quantities": [{"quantity": "the least kick that takes it off, in eV", "methods_and_checks": ["Molecular dynamics in r²SCAN in VASP, on few k-points, with each threshold found to within 3%. Where surfaces are compared, each has one site, chosen for its few bonds to the host, and beside a foreign atom if any is. It needn't be the easiest site. A group's atoms all get the same velocity, and the threshold for a recoil of just one of them could be quite different. A sample was searched again in other functionals. Three thresholds in r²SCAN were checked against electron-beam damage. A threshold's largest part is the energy to free an atom, which was checked by 24 elements' cohesive energies, without zero-point or spin–orbit terms. In r²SCAN those are a mean of 0.36 eV (6%) off, and the differences between elements 0.51 eV (25%), of which 94% have the right sign. The three thresholds meet the marks that were set beforehand, but those differences miss theirs, of 20%, so a comparison between elemental solids is rough."], "members": [{"member": "added H: H from atom 73, with 3 bonds to Cu", "note": "Its own record lists doubts.", "r²SCAN": 2.66}, {"member": "added O: O from atom 69, with 3 bonds to Cu", "note": "Its own record lists doubts.", "r²SCAN": 7.48}]}, {"quantity": "the frozen removal energy, in eV", "methods_and_checks": ["In VASP, on few k-points. The energy to take the kicked atoms far away with every atom frozen, theirs and the slab's, as single points on the r²SCAN structure. The slab and the free atoms are each neutral, and each the lowest that a few starting spins led to. The other methods start from r²SCAN's electronic states, and only rVV10 has long-range dispersion. Nothing relaxes, so it's more than a desorption energy. It can't be measured."], "members": [{"member": "added H: H from atom 73, with 3 bonds to Cu", "note": "Its own record lists doubts.", "r²SCAN": 2.51, "r²SCAN+rVV10": 2.55, "PBEsol": 2.61, "RPBE": 2.17}, {"member": "added O: O from atom 69, with 3 bonds to Cu", "note": "Its own record lists doubts.", "r²SCAN": 7.05, "r²SCAN+rVV10": 7.12, "PBEsol": 7.25, "RPBE": 6.04}], "agreement": {"margin": 0.1, "all methods": {"on_each_member's_sign": {"agree": 2, "disagree": 0}, "on_each_pair's_order": {"agree": 1, "disagree": 0}}, "r²SCAN+rVV10 against r²SCAN": {"on_each_member's_sign": {"agree": 2, "disagree": 0}, "on_each_pair's_order": {"agree": 1, "disagree": 0}, "mean_difference": 0.055, "mean_absolute_difference_as_percent_of_the_mean_size": 1.2, "mean_absolute_difference_in_changes_between_members_as_percent_of_their_mean_size": 0.7}, "PBEsol against r²SCAN": {"on_each_member's_sign": {"agree": 2, "disagree": 0}, "on_each_pair's_order": {"agree": 1, "disagree": 0}, "mean_difference": 0.15, "mean_absolute_difference_as_percent_of_the_mean_size": 3.1, "mean_absolute_difference_in_changes_between_members_as_percent_of_their_mean_size": 2.2}, "RPBE against r²SCAN": {"on_each_member's_sign": {"agree": 2, "disagree": 0}, "on_each_pair's_order": {"agree": 1, "disagree": 0}, "mean_difference": -0.675, "mean_absolute_difference_as_percent_of_the_mean_size": 14.1, "mean_absolute_difference_in_changes_between_members_as_percent_of_their_mean_size": 14.8}}}]}